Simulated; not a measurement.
{"what": "Modifying a surface, as before an etch: added F, on bare Ru(10-10)", "coverage": "2 F atoms in the cell, which is 2.2 per nm², or 1/4 for each (1×1) cell of the unreconstructed face", "series": "The coverage changes, through 1, 2, 4, 6, 8, 12, 16 and 24 in the cell.", "method": "Plane-wave PAW DFT in our DFT code, with a smooth cutoff centred on 570 eV, a shifted 3×4 mesh, a dipole correction, and Gaussian smearing of 0.2 eV, extrapolated to zero. Slabs and gases were relaxed in r²SCAN+rVV10. RPBE and rev-vdW-DF2 are single points on the r²SCAN+rVV10 structures and lattice, and of those only rev-vdW-DF2 has dispersion. The cell keeps the untreated lattice, so a modified layer can be strained. Energies have no zero-point, thermal or spin–orbit terms, and none is a barrier. Each slab's energy had a search for lower electronic states, spin-polarised ones included. Each gas is the lowest of a few shapes, in each functional's own lowest spin, which needn't be the measured ground state.", "starting_surface": "Ru₆₄, over 91.7 Å². The slab was cut from the bulk crystal, with 8 atomic layers. The lowest 2 are held at the bulk's places.", "search": "Basin hopping with short anneals, on the learned potentials PET-MAD-XS and PET-MAD-S (1.6), which have no spin, tried 6,901 structures, with the added atoms on the surface, in its bonds and beneath it. The lowest structures with other added elements were also tried here, first on a learned potential. The surface's own atoms could move, but none was added or lost. A structure didn't count if a molecule had come off, if two like added atoms had bonded, if one lay among the held atoms, or if it stood over 6 Å above the starting top. DFT calculated 10 of them and relaxed 4, with PET-MAD-S choosing the optimiser's steps. The lowest in this cell needn't be the real surface's form, nor one that it can reach.", "known_errors": "This kind's check against measurements passed for structures, and missed for energies and levels. In r²SCAN+rVV10, 25 bond lengths of adatoms on metals, Si and Ge were off by a mean 1.3% (0.03 Å), and the commonest site was right in all 30 layers, though for I on Ni(100) the lowest structure was a rebuilt one, and not the measured overlayer. It overbound H, O, Cl and I on metals by a mean 12% of the bond to the free atom (0.41 eV in 14 cases, against a mark of 8%), and by 28% in the four with a halogen. On those 14, rev-vdW-DF2 erred by 12% and RPBE by 5%. They take the lowest calculated coverage, which can be below the measured one. In r²SCAN+rVV10, eight changes of a work function, ionisation energy or electron affinity were off by a mean 38% (0.51 eV, against a mark of 25%), and 11 of 12 measured signs were right. The largest error was 87% (2.6 eV), for O on diamond, where the search found a rebuilt layer that the real surface needn't have. Against nine measured enthalpies of reactions among main-group gases, the bare electronic energies were off by a mean 2% (0.16 eV) in r²SCAN+rVV10, 8% in RPBE, 5% in rev-vdW-DF2 and 2% in HSE06. Against four of tungsten's fluorides, which also lack spin–orbit coupling, r²SCAN+rVV10 overbound by a mean 7% (0.9 eV). Removal energies haven't been checked against measurements, and aren't etch rates. They can jump by several eV between coverages, with how well the hole heals. Of about 1,600 whose remaining atoms another calculation also reached, a fifth were over 10% lower with the rest in its lowest known form. RPBE's removal energies can be far below the others'. In one test each on Si, TiN and HfO₂, relaxing the slabs in RPBE at its own volume raised them by 1, 5 and 19% (up to 0.65 eV), which closed under a fifth of that difference. A second search, twice as hard and from another seed, ended over 0.05 eV a cell above or below the first in 3 of 78 plain overlayers, and in 33 of 76 rebuilt layers. Those 33 differed by a median 3% of the mean reaction energy (0.04 eV), and four by over 10%. On the same structures and one k-point, VASP differed from our DFT code by a mean 0.7% in both 173 reaction energies (0.01 eV) and 100 removal energies (0.03 eV).", "doubts": ["Some of these results are doubtful; see the notes after them."], "lowest_structure_in_r²SCAN+rVV10": "The added atoms lie on the surface, and break none of its back bonds.", "reaction_energies_eV (negative is downhill)": [{"reaction": "1/2 F₂(g) → F(surface)", "mean_from_the_starting_surface": {"r²SCAN+rVV10": -3.57, "RPBE": -3.08, "rev-vdW-DF2": -3.36}, "methods_on_its_sign": "they agree", "mean_from_1_to_2_in_the_cell": {"r²SCAN+rVV10": -3.57, "RPBE": -3.08, "rev-vdW-DF2": -3.36}}, {"reaction": "F(g) → F(surface)", "mean_from_the_starting_surface": {"r²SCAN+rVV10": -4.43, "RPBE": -4.05, "rev-vdW-DF2": -4.54}, "methods_on_its_sign": "they agree"}, {"reaction": "HF(g) → F(surface) + 1/2 H₂(g)", "mean_from_the_starting_surface": {"r²SCAN+rVV10": -0.76, "RPBE": -0.38, "rev-vdW-DF2": -0.65}, "methods_on_its_sign": "they agree"}], "taking_off_an_atom": {"about": "The energy to take one atom of the surface into the gas, alone or with ligands from within 5 Å. PET-MAD-S ranked up to 12 unlike atoms that have enough within that reach, mostly with only their own and the nearest others, and DFT relaxed what the easiest of those left behind. That had no further search, so each value is an upper bound on its reaction's energy in this cell. A lone atom was taken from a modified site. Bonds and moves are net changes, since a like atom can drop into the hole. Only these products were tried.", "from_this_surface": [{"leaves_as": "Ru(g)", "its_unpaired_electrons_in_r²SCAN+rVV10": 4, "energy_eV": {"r²SCAN+rVV10": 7.9, "RPBE": 6.8, "rev-vdW-DF2": 8.2}, "methods_on_the_sign": "they agree", "bonds_cut": {"Ru–Ru": 8, "Ru–F": 1}, "atoms_tried": 1, "largest_move_of_the_rest_Å": 0.88, "doubts": ["Some of these results are doubtful; see the notes after them."], "notes_on_the_results": {"doubts": ["It's magnetic in r²SCAN+rVV10 (13.1 μB over all atoms) but hardly or not at all in RPBE, so that may be r²SCAN's known excess of magnetism.", "In r²SCAN+rVV10 the program warned of: unconfirmed state.", "In RPBE the program warned of: unconfirmed state.", "In rev-vdW-DF2 the program warned of: unconfirmed state."]}}], "from_the_starting_surface": [{"leaves_as": "Ru(g)", "its_unpaired_electrons_in_r²SCAN+rVV10": 4, "energy_eV": {"r²SCAN+rVV10": 7.91, "RPBE": 6.92, "rev-vdW-DF2": 8.22}, "methods_on_the_sign": "they agree", "bonds_cut": {"Ru–Ru": 8}, "atoms_tried": 3, "largest_move_of_the_rest_Å": 0.07, "doubts": ["Some of these results are doubtful; see the notes after them."], "notes_on_the_results": {"doubts": ["It's magnetic in r²SCAN+rVV10 (13.0 μB over all atoms) but hardly or not at all in RPBE, so that may be r²SCAN's known excess of magnetism.", "In r²SCAN+rVV10 the program warned of: unconfirmed state.", "In RPBE the program warned of: unconfirmed state.", "In rev-vdW-DF2 the program warned of: unconfirmed state."]}}]}, "the_modified_layer": {"about": "All in r²SCAN+rVV10, as means over each group. For the surface's own atoms, two numbers are the values before and after the modification. Bonds are judged by distance. A back bond joins two of the starting surface's atoms, other than H and terminal groups, and counts as broken once it's 25% longer or another atom has gone into it. ICOHP (more negative for a stronger covalent bond, and not a bond energy) and the bond order ICOBI come from our DFT code's own, still provisional projection, and compare only between bonds of the same elements. Bader's charges are left out where their basins are in doubt. Löwdin's depend on the projection, and show only trends.", "added_atoms": [{"atoms": "2 F, bonded to 2 Ru", "height_over_those_Å": 1.64, "Bader_charge_e": -0.66, "Löwdin_charge_e": -0.53, "F–Ru": {"length_Å": 2.108, "ICOHP_eV": -2.13, "ICOBI": 0.25}}], "lowest_and_highest_added_atom_over_the_starting_top_Å": [1.69, 1.69], "mean_distance_to_the_nearest_like_added_atom_Å": {"F": 6.87}, "the_surface's_atoms": [{"atoms": "4 Ru, bonded to 1 F of the added atoms", "rise_Å": 0.05, "Bader_charge_e": [-0.04, 0.22], "change_of_Löwdin_charge_e": 0.2, "size_of_the_Hirshfeld_moment_μB": [0.75, 0.74], "back_bonds_an_atom": {"before": 8.0, "kept": 8.0}, "kept_back_bonds": {"to": "Ru", "length_Å": [2.627, 2.647], "ICOHP_eV": [-1.64, -1.53], "ICOBI": [0.386, 0.361]}}], "broken_back_bonds_in_the_cell": 0, "the_cell's_net_and_summed_absolute_moments_μB": {"before": [-0.0, 13.8], "after": [0.0, 13.2], "note": "6.8 of that last sum lies on the held atoms at the slab's back, and not in the modified layer."}}, "levels_eV": {"work_function_before_and_after": {"r²SCAN+rVV10": [4.86, 5.46], "RPBE": [4.57, 5.18], "rev-vdW-DF2": [5.01, 5.6]}, "its_change": {"r²SCAN+rVV10": 0.6, "RPBE": 0.61, "rev-vdW-DF2": 0.59}}, "other_structures": {"others_that_r²SCAN+rVV10_relaxed_to_within_0.01_to_0.2_eV_a_cell": 2, "some_with_other_sites_or_bonds (which needn't be the next lowest)": [{"r²SCAN+rVV10_energy_above_this_one_eV_a_cell": 0.16, "added_atoms": "1 F bonded to 1 Ru; 1 F bonded to 2 Ru. Broken bonds of the surface's own: 0."}]}, "structure": {"about": "Relaxed in r²SCAN+rVV10, in Cartesian Å, and without its 32 deepest atoms.", "cell": [[10.788, 0.0, 0.0], [0.0, 8.504, 0.0], [0.0, 0.0, 27.0]], "added": ["F 1.35 7.44 11.33", "F 6.74 3.19 11.33"], "others": ["Ru 2.67 7.44 9.69", "Ru 0.03 7.44 9.69", "Ru 5.42 3.19 9.68", "Ru 8.06 3.19 9.68", "Ru 8.08 7.44 9.65", "Ru 5.41 7.44 9.65", "Ru 0.01 3.19 9.64", "Ru 2.68 3.19 9.64", "Ru 9.44 5.32 8.95", "Ru 9.44 1.06 8.95", "Ru 4.05 1.06 8.95", "Ru 4.05 5.32 8.95", "Ru 6.74 5.34 8.94", "Ru 6.74 1.04 8.94", "Ru 1.35 5.29 8.93", "Ru 1.35 1.08 8.93", "Ru 9.44 3.19 7.43", "Ru 4.05 3.19 7.43", "Ru 6.74 3.19 7.43", "Ru 1.35 7.44 7.43", "Ru 9.44 7.44 7.43", "Ru 4.05 7.44 7.43", "Ru 1.35 3.19 7.42", "Ru 6.74 7.44 7.41", "Ru 2.70 5.32 6.65", "Ru 2.70 1.06 6.65", "Ru 10.78 1.06 6.65", "Ru 10.78 5.32 6.65", "Ru 8.10 1.07 6.65", "Ru 8.10 5.31 6.65", "Ru 5.39 5.31 6.65", "Ru 5.39 1.07 6.65"]}, "notes_on_the_results": {"doubts": ["Its relaxation ended with a force of 0.14 eV/Å.", "It's magnetic in r²SCAN+rVV10 (13.2 μB over all atoms) but hardly or not at all in RPBE, so that may be r²SCAN's known excess of magnetism.", "Of the starting surface: It's magnetic in r²SCAN+rVV10 (13.8 μB over all atoms) but hardly or not at all in RPBE, so that may be r²SCAN's known excess of magnetism."]}, "run_times": ["r²SCAN+rVV10 relaxation of the starting surface in our DFT code, with other functionals' single points (64 atoms): 5,924 s on 16 vCPUs (AMD EPYC).", "r²SCAN+rVV10 relaxations of a gas in our DFT code, with other functionals' single points, 5 runs (1 to 2 atoms): 29 to 1,851 s each on 8 vCPUs (AMD EPYC).", "relaxations with the treatment undone, on the learned potential PET-MAD-S (1.6): 19 s on 32 vCPUs (AMD EPYC).", "r²SCAN+rVV10 relaxations of the surfaces that products leave behind, in our DFT code, with other functionals' single points, 2 runs (63 to 65 atoms): 2,002 to 6,179 s each on 32 vCPUs (AMD EPYC, Intel Xeon).", "basin hopping on the learned potentials PET-MAD-XS and PET-MAD-S (1.6), 2 runs (66 atoms): 486 to 610 s each on 16 vCPUs (AMD EPYC, Intel Xeon).", "r²SCAN+rVV10 relaxations of a coverage's candidates in our DFT code, with other functionals' single points (66 atoms): 27,219 s on 32 vCPUs (AMD EPYC).", "relaxations with a learned potential, and not DFT (66 atoms): 1 s on one shared H100."]}